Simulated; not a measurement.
{"formula": "Y5Ru2", "space_group": "C2/c", "property": "electric field gradients and quadrupole couplings", "method": {"name": "r²SCAN", "program": "dft", "known_error": "In our tests on 74 crystals, 83 quadrupole couplings of various elements lay typically 10% from the measured ones, and within 25% four times in five, though small ones can be far off."}, "notes": ["The gradients are for atoms at rest. Vzz is the tensor's principal value of largest size. A coupling is the size of eQVzz/h, for the isotope's tabulated quadrupole moment Q (Stone, IAEA, INDC(NDS)-0833, 2021). A site's number counts its element's sites in the structure's order."], "caution": "Some of these results are doubtful; see the notes after them.", "values": {"sites": {"Y1": {"Vzz_1e21_V_per_m2": -3.74, "asymmetry": 0.07}, "Y2": {"Vzz_1e21_V_per_m2": -3.96, "asymmetry": 0.76}, "Y3": {"Vzz_1e21_V_per_m2": -5.75, "asymmetry": 0.85}, "Ru": {"Vzz_1e21_V_per_m2": 5.31, "asymmetry": 0.7, "Vzz_axis": "at 13° to its shortest bond (to Y)", "isotope": "101Ru", "quadrupole_coupling_size_MHz": 59.1, "highest_NQR_line_MHz": 16.4}}}, "structure": {"cell": {"a": 15.845, "b": 6.387, "c": 7.27, "beta": 97.19}, "sites": [["Y", "4e", 0, 0.0765, 0.25], ["Y", "8f", 0.0935, 0.3904, 0.9115], ["Y", "8f", 0.2156, 0.0758, 0.3153], ["Ru", "8f", 0.1113, 0.2163, 0.5765]], "relaxed_in": "r²SCAN", "starting_structure": "a calculated one from the Materials Project"}, "ground_state": {"method": "r²SCAN", "program": "dft", "energy_above_hull_meV_per_atom": 0, "magnetic_order": "none"}, "notes_on_the_results": {"notes": ["By Löwdin's projections, Ru's d orbitals hold 7.67 electrons, and dxy + dx²−y² − (dxz + dyz)/2 − dz² is −0.01, with z along the axis of Vzz. These counts move charge from anions to cations, so they compare only between sites with like neighbours, and to about 0.03 electron. A positive imbalance makes Vzz more positive, but uneven p orbitals, which aren't counted, often outweigh it.", "At Y1, Y2 and Y3, a coarser mesh of k-points may change the gradient by up to a quarter, or by 0.04 × 10²¹ V/m² where it is small.", "Where the asymmetry is near 1, Vzz's sign and axis say little."]}, "run_times": {"this_property": ["r²SCAN single point with electric field gradients, 2 runs (14 atoms): 17 s (240 k-points) and 29 s (540 k-points) on 16 vCPUs (AMD EPYC).", "r²SCAN single point (14 atoms, 240 k-points): 28 s on 16 vCPUs (AMD EPYC).", "Together these used 20 vCPU-minutes."]}}